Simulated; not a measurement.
{"formula": "Ca2PdF6", "space_group": "Cmce", "property": "spin–orbit splittings at the band edges", "method": {"name": "r²SCAN with spin–orbit coupling", "program": "dft", "known_error": "In our tests on 11 semiconductors with no atom heavier than tellurium, r²SCAN's split-off energies were typically 5% under the measured ones (in Carrier and Wei, arXiv:cond-mat/0403409), while its gaps are usually too narrow, and its spin splittings have had only one test against measurement (Sakano et al., arXiv:1205.3005)."}, "notes": ["The bands, and so the gap, were made self-consistent with spin–orbit coupling, with no atom moved.", "The crystal has an inversion, which with time reversal keeps every level twofold, so no band's spins are split.", "Coordinates of k are in the reciprocal axes of the conventional cell.", "The remaining notes are on the crystal's structure and ground state.", "In our tests on compounds of Rh, Ir, Pd, Pt or Au with oxygen or a halogen, the gap in r²SCAN was typically 30 to 50% narrower than HSE06's, which may itself be too wide."], "structure": {"cell": {"a": 16.101, "b": 5.49, "c": 5.481}, "sites": [["Ca", "8d", 0.3332, 0, 0], ["Pd", "4a", 0, 0, 0], ["F", "8e", 0.25, 0.2357, 0.25], ["F", "16g", 0.0902, 0.1743, 0.8245]], "relaxed_in": "r²SCAN", "starting_structure": "a guess, made by putting other elements into another crystal's structure, and relaxing or resizing it with learned potentials"}, "values": {"r²SCAN_gap_without_the_coupling_eV": 1.84, "r²SCAN_gap_with_the_coupling_eV": 1.8, "valence_top_at": "Γ", "conduction_bottom_at": "near k = (0, 0.53, 0.08)", "valence_spin_splitting_meV": 0, "valence_spin_splitting_coefficient_α_eV_Å": 0, "conduction_spin_splitting_meV": 0, "conduction_spin_splitting_coefficient_α_eV_Å": 0}, "ground_state": {"method": "r²SCAN", "program": "dft", "energy_above_hull_meV_per_atom": 10, "magnetic_order": "none"}, "notes_on_the_results": {"notes": ["Without the coupling, neither edge is a threefold level that lies clear of the other bands, so no split-off energy is given."]}, "run_times": {"this_property": ["r²SCAN+SOC single point with band energies (18 atoms, 36 k-points, with a search for the band edges over many further k-points): 20 s on 16 vCPUs (AMD EPYC)."]}}